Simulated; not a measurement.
{"formula": "In2GeS4", "space_group": "Pnma", "property": "point defect", "of": {"defect": "Ge on In's site", "site": ["In", "4c", 0.1247, 0.25, 0.6371]}, "method": {"name": "DD-RSH-CAM supercell at one k-point, with the atoms held where r²SCAN left them after a search in PBEsol, and corrected for its size", "program": "VASP 6.6.1, with our DFT code for the band gap and the permittivities, and pydefect 0.10.1 for the correction"}, "notes": ["Charges from +1 to −1 were calculated, in a supercell of 84 atoms whose images lie 11.7 Å apart. There, at one mean-value k-point, away from Γ, VASP relaxed twelve defect structures with PBEsol, and then, with r²SCAN, the best at each charge that the defect held. A relaxation stops, often at its first step in the second functional, once it is predicted to gain under 4 meV more in the first or 8 meV in the second, and that gain is counted. One that runs out of steps may have up to 50 meV left. The size correction (after Kumagai and Oba) uses a static permittivity of 13 to 21 by axis. Of two sites it is on the one that is lowest at a charge of +1, by 0.33 eV in PBEsol. Its other charges were started only there, and on another site its levels may differ.", "VASP then ran DD-RSH-CAM on four of the defect's structures and on the perfect cell, with the atoms held. Those are the states that were stable in r²SCAN or might become so, and the hybrid hasn't tested any other charge. The valence-band top is the perfect cell's highest level, moved by r²SCAN's step from its k-point to the true top, and the gap of 1.4 eV is DD-RSH-CAM's by our DFT code. DD-RSH-CAM's share of exact exchange falls from 100% at short range to 12% at long range, which is the inverse of the crystal's electronic permittivity, and is half way between at 0.4 Å.", "Only the nearest neighbours are listed, so longer bonds may be left out."], "caution": "Some of these results are doubtful; see the notes after them.", "structure": {"cell": {"a": 12.707, "b": 3.891, "c": 12.839}, "sites": [["In", "4c", 0.0711, 0.25, 0.0955], ["In", "4c", 0.1247, 0.25, 0.6371], ["Ge", "4c", 0.3189, 0.25, 0.8662], ["S", "4c", 0.0889, 0.25, 0.4478], ["S", "4c", 0.265, 0.25, 0.1877], ["S", "4c", 0.3803, 0.25, 0.4741], ["S", "4c", 0.4673, 0.25, 0.7421]], "relaxed_in": "r²SCAN", "starting_structure": "a guess, made by putting other elements into another crystal's structure, and relaxing or resizing it with learned potentials"}, "values": {"host_band_gap_eV": 1.43, "stable_charges": null, "transition_levels": [{"charges": "+1/-1", "above_valence_band_eV": null, "below_conduction_band_eV": null}]}, "ground_state": {"method": "r²SCAN", "program": "our DFT code", "energy_above_hull_meV_per_atom": 43, "magnetic_order": "none"}, "notes_on_the_results": {"notes": ["As the Fermi level rises through the gap, the defect's charge seems to go from +1 to −1. (+1/−1) isn't settled: at a charge of 0, the study in r²SCAN, with self-interaction taken out, traps its electron, and the hybrid binds it less than that study does, and by under 0.6 eV if at all, on a structure from that study. Whatever that state's energy, the charges +1 and −1 cross 1.01 eV above the valence-band top and 0.42 eV below the conduction-band bottom, so the donor level is at least that deep. The charge of −1 may not be stable at all, since the state at a charge of 0 may lie lower.", "Counting from the valence-band top, the study from r²SCAN's energies, in HSE06's gap of 1.3 eV, has (+1/−1) at 0.80 eV. That puts (+1/−1) 0.50 eV below HSE06's conduction-band bottom.", "At a charge of +1, it has 4 S at 2.25 to 2.30 Å, where In had 4 S at 2.47 to 2.53 Å. At a charge of −1, it has 4 S at 2.50 to 2.78 Å, where In had 4 S at 2.47 to 2.53 Å.", "These further numbers aren't settled. A state at a charge of 0 isn't counted, since a carrier is bound less than in r²SCAN with its self-interaction taken out. If it is counted, then by DD-RSH-CAM's own states, at +1, 0 and −1, the metastable (+1/0) lies 0.17 eV below the conduction-band bottom.", "The remaining notes are on the crystal's structure and ground state.", "At its size, the gap in r²SCAN is typically 20 to 40% too narrow, by our tests, and can be under half the real one."], "on_the_method": {"known_error": "This sort of defect wasn't checked systematically, but donors' levels deeper than 0.1 eV were 0.4 eV from measured ones on average, and anion vacancies' 0.2 eV."}}, "run_times": {"this_property": ["Our DFT code, r²SCAN DFPT permittivity and Born charges with their ground state (28 atoms, 40 k-points, 176-point k-mesh for the density and further k-points of its own for the field's response): 5.2 min on 16 vCPUs (AMD EPYC).", "Our DFT code, RPA@r²SCAN dielectric matrix at one q-point with its ground state (28 atoms, 2 k-points, 2,648 empty bands, 100 eV screening cutoff): 2.6 min on 16 vCPUs (AMD EPYC).", "Our DFT code, DD-RSH-CAM single point (28 atoms, 24 k-points): 3.6 min on 32 vCPUs (AMD EPYC).", "Our DFT code, r²SCAN single point (28 atoms, 20 k-points): 21 s on 4 vCPUs (AMD EPYC).", "Our DFT code, HSE06 single point (28 atoms, 24 k-points): 3.4 min on 32 vCPUs (AMD EPYC).", "Our DFT code, r²SCAN single point with band energies (28 atoms, 32 k-points, bands at 4 k-points): 24 s on 4 vCPUs (AMD EPYC).", "Our DFT code, r²SCAN DFPT Γ-point phonons, permittivity and Born charges with their ground state (28 atoms, 40 k-points, 176-point k-mesh for the density and further k-points of its own for the field's response): 5.3 min on 16 vCPUs (AMD EPYC).", "pydefect, finite-size charge corrections, 18 runs: 2 to 4 s each on 4 vCPUs (Intel Xeon), summing to 50 s.", "Its runs, timed or not, include those on the perfect crystal, and the semilocal search for the defect's structures."]}}